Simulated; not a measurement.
{"formula": "KTl2Ni2F7", "space_group": "I4/mmm", "property": "band gap", "method": {"name": "HSE06, without phonons or spin–orbit coupling, but for the values that name the coupling", "program": "dft", "known_error": "In our tests on 44 magnetic insulators of 3d metals, HSE06 missed the measured gap, mostly an edge of absorption, by 0.7 eV on average, and was usually too wide."}, "notes": ["Whether the gap is direct is judged in the zone of the magnetic cell, which is twice as large as the crystal's primitive cell and folds its bands.", "Excitations within a partly filled d shell can absorb light far below this gap.", "That is with the moments along c, and is only an estimate, since a magnet's band edges may be other states in the two methods.", "The remaining notes are on the crystal's structure and ground state.", "r²SCAN+U can choose the wrong magnetic order, or give one to a crystal that really has none."], "structure": {"cell": {"a": 4.029, "c": 22.111}, "sites": [["K", "2a", 0, 0, 0], ["Tl", "4e", 0, 0, 0.1849], ["Ni", "4e", 0, 0, 0.4093], ["F", "2b", 0, 0, 0.5], ["F", "4e", 0, 0, 0.3196], ["F", "8g", 0, 0.5, 0.0897]], "relaxed_in": "r²SCAN+U (U = 2.4 eV on Ni)", "starting_structure": "a calculated one from the Alexandria database"}, "values": {"band_gap_eV": 4.89, "gap_type": "direct", "least_direct_gap_eV": 4.89, "band_gap_with_spin_orbit_eV": 4.7, "sizes_of_the_largest_moments_within_atomic_spheres_μB": {"Ni": 1.74}}, "ground_state": {"method": "r²SCAN+U", "program": "dft", "energy_above_hull_meV_per_atom": 0, "band_gap_eV": 4.14, "band_gap_with_spin_orbit_eV": 3.95, "magnetic_order": "antiferromagnetic"}, "notes_on_the_results": {"notes": ["The gap with spin–orbit coupling is HSE06's, less the 0.19 eV that the coupling takes from the gap in r²SCAN+U on this structure."]}, "run_times": {"this_property": ["HSE06 single point with band energies (24 atoms, 20 k-points, bands at 5 k-points, spin-polarised): 90 s on 16 vCPUs (Intel Xeon)."]}}